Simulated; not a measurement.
{"fragment": "NbF3", "formula": "NbF3", "face": "NbSi₂(10-12)", "about": "Part of a network of reactions for the thermal atomic layer deposition of NbSi2 on itself. The slab was cut from the crystal at rev-vdW-DF2's lattice (a = 4.810, c = 6.607 Å), and is 7.6 Å thick, with its lowest 52% of atoms held and Si outermost. In rev-vdW-DF2 it had the lowest surface energy, by only 1 to 3%, of 24 endings of 6 low-index faces that aren't polar, each in its smallest cell, at chemical potentials midway between those of the film's equilibria with its two neighbouring solids. In rev-vdW-DF2's tests of this slab with Cl, CO and an adatom, a finer k-mesh than the energies' moved an energy of adsorption by up to 0.006 eV (0.5%), a wider cell (where the site was the same) by 0.01 eV (1.0%), and more held layers by 0.03 eV (2.5%), where the percentages are of those energies' mean size.", "method": "Plane-wave PAW DFT. rev-vdW-DF2 made the structures and vibrations, from starts that learned potentials proposed, and r²SCAN+rVV10, optB88-vdW and RPBE are single points on those structures. optB88-vdW is close kin to rev-vdW-DF2, so their agreement shows little, and RPBE has no dispersion, so it binds large fragments too weakly. A star marks what is adsorbed. Each fragment is alone in its cell on a clean face, where a film that grows is crowded and rough. Energies are electronic, with no zero-point energy unless they say so. The slab is Nb27Si60, with its lowest 45 atoms held, in a cell of 1.53 nm² by 25 Å, with a dipole correction. Its k-mesh is 2×2 shifted for structures and 3×3 shifted for energies, which are extrapolated from a Gaussian smearing of 0.2 eV. Each energy had a search for lower electronic states. rev-vdW-DF2's also tested for a magnet, and the other methods have spin only where it found one. Free molecules and solids were relaxed in rev-vdW-DF2 too, in cells and meshes of their own, and each method has one cutoff for them and the slab. Atoms count as bonded within 1.22 times the sum of their covalent radii plus 0.1 Å, and hollows of different stacking aren't told apart. Wavenumbers are with the slab held still, so by the reduced mass the stretch of a bond to one of its atoms is too low, by up to about half where that atom is much the lighter.", "search": "The learned potential PET-MAD relaxed 112 starts, which were made by docking it at random sites. It then tried 64 changes to the lowest. Another learned potential relaxed 144 more starts. DFT relaxed 5 of the proposed structures.", "known_errors": ["Against 9 binding energies of H, O and small molecules on Ru, Rh and Ir, derived from measurements, the mean absolute error was 0.33 eV (29% of the mean size) in rev-vdW-DF2, 0.49 (43%) in r²SCAN+rVV10, 0.33 (29%) in optB88-vdW and 0.29 (25%) in RPBE. In rev-vdW-DF2, all of them were too strong. RPBE's error is mostly that of NH₃ and two alkanes, which it binds too weakly or not at all. In rev-vdW-DF2, 7 differences between them of over 0.2 eV (0.61 on average) were 25% off, and 100% had the right sign. So rev-vdW-DF2 missed our pass mark (0.2 eV and 25%, with differences under 50% off and 85% right in sign). Trends between faces are barely tested. No measured case had a halogen, a precursor or a large ligand, or was on Mo or a compound.", "In all 26 whole reactions that were checked against tabulated enthalpies (of metal halides, carbonyls and RuO₄), all four methods put the way from the gaseous precursor to the film too far uphill, by a mean 1.6 to 1.9 eV a molecule (47% to 57% of the mean size). Their spread doesn't show this error, and how it's shared among the steps is unknown.", "A random 75 early fragments were searched again, about three times as hard and from another seed. In rev-vdW-DF2 that found a state over 0.1 eV lower (3% of a mean formation energy) in 6 of them, by at most 0.8 eV. The larger ones among them had had about 50 to 65 starts on PET-MAD, where later ones have 112."], "first_starts_that_became_something_else_on_PET-MAD": {"NbF2* + F*": 16}, "adsorption_energy_eV": {"reaction": "NbF3(g) → NbF3*", "unpaired_electrons_in_the_gas": 2, "rev-vdW-DF2": -3.48, "r²SCAN+rVV10": -3.68, "optB88-vdW": -3.42, "RPBE": -2.4, "range": "1.28 eV, 39% of their mean size (0.26 eV without RPBE)", "signs": "agree"}, "formation_energy_eV": {"reaction": "Nb(solid) + 3 HF(g) → NbF3* + 1.5 H2(g)", "rev-vdW-DF2": -3.84, "r²SCAN+rVV10": -4.36, "optB88-vdW": -4.1, "RPBE": -3.18, "range": "1.18 eV, 30% of their mean size (0.52 eV without RPBE)", "signs": "agree"}, "desorption": {"about": "Whole, by detailed balance with an ideal gas, assuming that every collision sticks with no barrier, on 15 sites a nm². It may react sooner. The adsorbate's atoms vibrate harmonically on a rigid slab, with imaginary modes and those under 50 cm⁻¹ raised to that, which understates the entropy of what is loosely bound.", "°C": [200, 300, 400], "rev-vdW-DF2_zero_point_change_on_adsorbing_eV": 0.04, "free_energy_of_adsorption_at_10_Pa_eV": {"rev-vdW-DF2": [-1.98, -1.68, -1.38], "r²SCAN+rVV10": [-2.18, -1.88, -1.58], "optB88-vdW": [-1.92, -1.62, -1.33], "RPBE": [-0.9, -0.6, -0.31]}, "log10_rate_constant_per_s": {"rev-vdW-DF2": [-17.3, -11.0, -6.6], "r²SCAN+rVV10": [-19.4, -12.7, -8.1], "optB88-vdW": [-16.7, -10.5, -6.2], "RPBE": [-5.8, -1.5, 1.4], "range": [13.6, 11.2, 9.5], "range_without_RPBE": [2.7, 2.2, 1.9]}}, "in_rev-vdW-DF2": {"bonded": "Nb to 2 Nb and 4 Si; F to 1 Nb (×2)", "bonds_to_the_slab_Å": {"Nb1–Si(s)": [2.58, 2.62, 2.73, 2.93], "Nb1–Nb(s)": [2.95, 3.33], "F2–Nb(s)": [2.25], "F3–Nb(s)": [2.25]}, "own_bonds_Å": {"Nb1–F2": 2.06, "Nb1–F3": 2.07, "Nb1–F4": 1.91}, "bader_charge_e": -0.3, "bader_charges_e": {"Nb1": 1.77, "F2": -0.71, "F3": -0.73, "F4": -0.64}, "work_function_eV": {"clean": 4.98, "with_it": 5.31}, "d_band_centre_of_the_bonded_atoms_when_clean_eV": 0.64, "largest_move_of_a_slab_atom_Å": 0.97, "wavenumbers_cm-1": "70 91 126 151 169 178 204 253 289 399 449 608", "poses_and_their_eV_above_it_on_the_structures_mesh": [["Nb to 2 Nb and 4 Si; F to 1 Nb (×2)", 0.0], ["Nb to 3 Nb and 3 Si; F to 1 Nb (×2)", 0.25], ["Nb to 1 Nb and 3 Si; F to 2 Nb", 0.32], ["Nb to 2 Nb and 4 Si; F to 1 Si; F to 1 Nb", 0.38]], "structure_Å": "Nb1 0.00 0.00 1.07; F2 0.43 1.95 1.56; F3 -1.51 -1.39 1.33; F4 0.66 -0.52 2.78; Si(s) -0.19 -0.23 -1.54; Nb(s) 0.57 2.32 -0.65; Nb(s) -2.59 -1.22 -0.64; Si(s) 1.60 -1.83 -0.57; Si(s) 2.42 0.53 -0.07; Si(s) -1.93 1.29 -0.05"}, "doubts": ["Some of these results are doubtful; see the notes after them."], "notes_on_the_results": {"doubts": ["It moves distant atoms of the slab by up to 0.97 Å, so its energy may include a change of the face itself.", "In DFT 1 of its 5 starts didn't stay whole, and the lowest of those became NbF2* + F*, so this minimum may be a high and short-lived one, whose energy is no guide to how strongly the face binds it."]}, "run_times": ["a search for a fragment's poses with the learned potential PET-MAD (91 atoms): 581 s on 16 vCPUs (AMD EPYC).", "relaxations with a learned potential, and not DFT (91 atoms): 26 s on one shared H100.", "rev-vdW-DF2 relaxation of a slab, 6 runs (87 to 91 atoms): 33 to 162 s each on 16 vCPUs (AMD EPYC).", "rev-vdW-DF2 single point on a slab, with a search for lower electronic states, 3 runs (87 to 91 atoms): 16 to 237 s each on 16 vCPUs (AMD EPYC).", "r²SCAN+rVV10 single point on a slab, with a search for lower electronic states, 2 runs (87 to 91 atoms): 89 to 117 s each on 16 vCPUs (AMD EPYC).", "optB88-vdW single point on a slab, with a search for lower electronic states, 2 runs (87 to 91 atoms): 48 to 61 s each on 16 vCPUs (AMD EPYC).", "RPBE single point on a slab, with a search for lower electronic states, 2 runs (87 to 91 atoms): 24 to 42 s each on 16 vCPUs (AMD EPYC).", "rev-vdW-DF2 force constants of an adsorbate by finite differences in the DFT code (91 atoms): 467 s on 16 vCPUs (AMD EPYC)."]}